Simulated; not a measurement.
{"material": "amorphous SiO₂/largely crystalline HfO₂ with an oxide layer of 50% Lu and 50% Ti", "family": "dipole layers between amorphous silica and largely crystalline hafnia", "design": {"dopant": "Lu", "codopant": "Ti", "share": 50}, "added_cations_1e14_per_cm2": {"Lu": 3.63, "Ti": 3.63}, "method": "Learned potentials made this structure. NEP89 quenched the two films, and PET-MAD relaxed them, and then, with every mass set to 25 u, melted the middle of the stack at 5000 K, held it at 3200 K for 4.5 ps, cooled it to 1400 K in 9 ps and then to 100 K, and relaxed it. r²SCAN at 500 eV (PAW, Γ point, dipole correction) then relaxed it for up to 12 steps, towards 0.12 eV/Å. Atoms tagged 0 stayed where the potentials put them, and those tagged 2 moved as one body. The undoped stacks' and crystalline oxides' values were calculated beforehand in the DFT code, with the same PAW files. A threshold shift is the vacuum step of a blank, which is the same stack with a layer of HfO₂, less this stack's.", "check_against_measurements": "This method missed its check: for six elements, differences between mean shifts were 0.32 V off, where 0.25 was allowed and predicting no change gives 0.44. That supports a large change's direction, and not its size. The other quantities are unchecked. No measured shift was compared for Lu. Measured with Ti alone, in other stacks: about +0.25 V for 1 nm of its oxide (Maeng et al., Applied Physics Letters 96, 082905, 2010).", "limits": "There is no silicon channel, gate metal or fixed charge, and the layer was put at the interface by hand. The potentials have no explicit long-range electrostatics. PET-MAD's energies favour large dipoles more than r²SCAN's do, so it probably exaggerates differences between layers. The slab's free faces can set its gap. The melt's height is fixed by an assumed volume for each oxide, which the added thickness mostly repeats.", "note": "This is one small glass. Its step scatters from glass to glass by 0.6 to 1.2 V, depending on the layer, so only the mean of many is a prediction. A state's shares are as the DFT code divides it among the atoms, and another division would give other shares.", "zero_of_the_shifts": "The blank only adds HfO₂ to HfO₂, which should shift nothing, yet its vacuum step lies 0.26 ± 0.05 V from that of the stack with no layer, for an unknown cause. So the zero of these shifts is unsure by about that much, and those from the blank were mostly more negative than the measured ones. This layer's mean shift is negative from the blank and positive from the stack with no layer, so the calculation doesn't show which way it moves a threshold.", "threshold_shift_of_all_cells_V": {"mean": -0.128, "standard_error": 0.069, "cells": 127, "mean_from_the_stack_with_no_layer": 0.135}, "r2SCAN": {"vacuum_step_hafnia_less_silica_eV": -0.438, "slab_gap_eV": 2.886, "highest_filled_state_shares": {"O": 0.91, "Si": 0.0, "Hf": 0.03, "Lu": 0.05, "Ti": 0.0}, "lowest_empty_state_shares": {"O": 0.2, "Si": 0.02, "Hf": 0.0, "Lu": 0.0, "Ti": 0.78}, "threshold_shift_V": -0.31, "largest_force_left_eV_per_angstrom": 0.766, "dopants": {"Lu": {"effective_coordination_number": 4.98, "oxygen_bond_angstrom": 2.22, "share_of_its_oxygens_on_Si": 0.52, "share_of_its_oxygens_on_Hf": 0.57}, "Ti": {"effective_coordination_number": 4.67, "oxygen_bond_angstrom": 1.892, "share_of_its_oxygens_on_Si": 0.4, "share_of_its_oxygens_on_Hf": 0.55}}, "Si_O_Si_bridges": 37, "oxygens_on_one_Si": 22, "O_O_bonds": 0}, "structure_from_the_learned_potentials": {"cell_angstrom": [10.5, 10.5, 29.0], "elements": "O Si Si O Si Si O O O O O O O O Si Si O Si O O Si O Si O O O O O O O O O Si Si Si Si O Si O O O O O O O O O Si Si Si O O Si O Si Si Si O O Si O Si O O O O O O O O Si O O O O Hf O Hf Hf O O Hf O O Hf O O O O O O O O O Hf O O O O Hf Hf O Hf Hf Hf O O Hf O Hf O O Hf Hf Hf O Hf O Hf Hf O Hf O O O O O O O O O O O O Hf O O Hf O O Hf Hf O O O O O O O Lu O O Ti Lu O Ti O Lu O O Ti Ti O Lu O O", "tags": "0011110101001001111010101000011110000011100111111000010001011110000010012121122121112112222211121212122112222122222112121111111221211112222112121111111111111111111111", "positions_angstrom": [[3.792, 8.636, 7.732], [7.759, 6.128, 5.999], [8.391, 1.581, 8.88], [8.008, 10.46, 15.024], [0.299, 8.48, 9.036], [3.682, 8.923, 13.667], [2.529, 9.743, 5.803], [4.214, 5.13, 9.927], [0.84, 8.974, 7.606], [9.68, 7.398, 8.942], [9.82, 1.981, 8.135], [0.315, 0.647, 6.115], [0.843, 8.808, 10.449], [5.934, 2.507, 5.709], [5.158, 8.145, 8.474], [8.271, 9.638, 13.647], [8.686, 0.17, 9.687], [3.053, 1.508, 9.141], [6.261, 0.62, 10.531], [5.305, 6.587, 8.091], [10.083, 4.944, 12.96], [7.894, 6.068, 7.61], [5.045, 5.063, 11.331], [7.062, 10.428, 5.663], [8.158, 2.67, 10.036], [6.581, 5.103, 5.551], [7.075, 1.338, 7.861], [5.059, 8.904, 5.426], [7.426, 7.683, 5.59], [5.055, 8.987, 9.836], [4.556, 9.308, 12.379], [4.023, 9.823, 14.993], [8.007, 4.042, 10.885], [0.003, 4.905, 6.138], [1.467, 10.311, 6.888], [2.9, 5.617, 5.932], [6.392, 8.9, 7.731], [5.436, 4.038, 6.016], [5.579, 6.557, 11.691], [3.033, 1.564, 13.617], [7.386, 8.722, 10.955], [0.161, 3.307, 5.985], [8.515, 2.015, 5.812], [6.421, 4.218, 11.12], [6.35, 5.873, 15.846], [0.946, 4.1, 12.891], [2.515, 2.732, 9.991], [7.641, 10.32, 10.906], [4.931, 0.194, 9.722], [7.073, 1.446, 6.243], [10.377, 5.223, 7.737], [4.625, 1.343, 8.44], [3.629, 8.592, 6.096], [8.681, 5.181, 9.928], [6.535, 8.962, 6.092], [9.963, 1.967, 6.515], [4.356, 5.309, 8.356], [4.022, 4.505, 12.427], [9.2, 5.596, 5.417], [3.644, 1.032, 15.006], [3.438, 0.39, 10.328], [3.943, 7.754, 18.505], [2.061, 9.059, 13.653], [1.372, 5.433, 5.464], [4.016, 4.548, 5.345], [2.956, 5.472, 7.558], [5.168, 4.098, 7.632], [2.117, 0.875, 7.962], [8.08, 0.222, 12.401], [3.246, 7.139, 5.525], [9.157, 5.873, 8.59], [5.669, 7.93, 18.453], [4.286, 7.489, 23.655], [2.29, 6.745, 12.463], [0.789, 10.303, 23.61], [5.947, 10.084, 19.274], [4.212, 8.955, 20.005], [0.788, 3.683, 22.12], [4.289, 8.935, 22.133], [0.96, 3.968, 20.058], [6.041, 5.098, 21.638], [4.696, 4.988, 16.828], [7.755, 3.884, 20.034], [4.283, 7.472, 14.19], [4.288, 3.682, 22.122], [3.368, 6.576, 19.468], [8.751, 0.956, 17.222], [6.04, 10.348, 21.648], [0.788, 5.048, 23.595], [7.786, 10.302, 23.609], [7.79, 5.05, 23.595], [2.539, 5.097, 21.639], [8.628, 6.518, 19.438], [5.137, 1.582, 15.235], [2.625, 10.413, 19.499], [7.786, 2.245, 23.651], [0.174, 7.958, 16.996], [7.786, 7.489, 23.653], [0.871, 3.738, 16.221], [6.037, 6.345, 23.225], [10.248, 7.796, 18.943], [4.286, 2.243, 23.653], [0.788, 8.936, 22.135], [9.225, 0.95, 19.246], [5.98, 3.121, 19.327], [2.539, 2.568, 21.838], [9.538, 7.822, 21.843], [7.788, 8.936, 22.134], [9.537, 10.348, 21.653], [6.692, 6.711, 19.812], [6.037, 7.822, 21.842], [2.538, 10.349, 21.65], [9.537, 6.343, 23.225], [9.536, 1.101, 23.234], [2.538, 6.344, 23.225], [2.556, 0.95, 16.212], [9.632, 4.575, 19.315], [0.788, 2.245, 23.65], [8.026, 4.84, 15.655], [6.038, 1.097, 23.232], [9.713, 2.738, 18.59], [0.732, 7.99, 12.402], [5.931, 3.015, 17.374], [7.768, 2.992, 15.313], [3.783, 4.758, 15.086], [9.697, 8.919, 13.42], [7.378, 8.772, 20.087], [9.537, 2.57, 21.839], [4.292, 10.301, 23.607], [10.127, 6.383, 12.22], [4.289, 5.048, 23.595], [4.18, 3.754, 20.059], [0.686, 5.923, 18.548], [1.007, 8.845, 20.029], [0.552, 5.571, 16.445], [9.539, 5.097, 21.637], [6.036, 2.569, 21.839], [7.787, 3.684, 22.12], [2.539, 7.823, 21.843], [3.026, 4.438, 17.847], [6.84, 1.448, 16.202], [2.538, 1.099, 23.233], [9.13, 5.083, 17.241], [0.788, 7.489, 23.654], [4.095, 6.957, 16.991], [7.201, 1.265, 19.488], [4.364, 0.96, 19.336], [2.93, 8.988, 17.948], [8.818, 4.1, 12.281], [0.627, 1.77, 16.859], [0.982, 0.851, 18.847], [9.288, 9.527, 18.531], [6.014, 8.228, 12.077], [1.82, 9.057, 15.998], [9.651, 5.32, 14.544], [2.627, 4.865, 19.529], [8.064, 8.139, 16.324], [2.555, 2.987, 12.18], [6.985, 8.536, 13.632], [0.181, 10.316, 15.892], [9.115, 9.583, 16.607], [3.062, 6.034, 13.995], [5.924, 5.249, 18.681], [5.999, 8.126, 16.099], [6.188, 10.208, 17.259], [1.742, 6.656, 15.162]]}, "structure_after_r2SCAN": {"cell_angstrom": [10.5, 10.5, 29.0], "elements": "O Si Si O Si Si O O O O O O O O Si Si O Si O O Si O Si O O O O O O O O O Si Si Si Si O Si O O O O O O O O O Si Si Si O O Si O Si Si Si O O Si O Si O O O O O O O O Si O O O O Hf O Hf Hf O O Hf O O Hf O O O O O O O O O Hf O O O O Hf Hf O Hf Hf Hf O O Hf O Hf O O Hf Hf Hf O Hf O Hf Hf O Hf O O O O O O O O O O O O Hf O O Hf O O Hf Hf O O O O O O O Lu O O Ti Lu O Ti O Lu O O Ti Ti O Lu O O", "tags": "0011110101001001111010101000011110000011100111111000010001011110000010012121122121112112222211121212122112222122222112121111111221211112222112121111111111111111111111", "positions_angstrom": [[3.792, 8.636, 7.732], [7.759, 6.128, 5.999], [8.403, 1.532, 8.868], [8.405, 10.639, 14.872], [0.344, 8.445, 9.031], [3.981, 9.069, 13.53], [2.529, 9.743, 5.803], [4.23, 5.153, 9.927], [0.84, 8.974, 7.606], [9.702, 7.385, 8.961], [9.82, 1.981, 8.135], [0.315, 0.647, 6.115], [0.991, 8.765, 10.402], [5.934, 2.507, 5.709], [5.158, 8.145, 8.474], [8.579, 9.695, 13.556], [8.692, 0.076, 9.591], [3.081, 1.543, 9.095], [6.32, 0.611, 10.481], [5.305, 6.587, 8.091], [10.199, 4.942, 12.704], [7.894, 6.068, 7.61], [5.115, 5.028, 11.29], [7.062, 10.428, 5.663], [8.212, 2.582, 10.051], [6.581, 5.103, 5.551], [7.075, 1.338, 7.861], [5.059, 8.904, 5.426], [7.426, 7.683, 5.59], [5.01, 9.04, 9.787], [4.919, 9.415, 12.271], [4.359, 9.938, 14.86], [8.008, 3.978, 10.83], [0.003, 4.905, 6.138], [1.467, 10.311, 6.888], [2.9, 5.617, 5.932], [6.392, 8.9, 7.731], [5.436, 4.038, 6.016], [5.728, 6.47, 11.679], [3.367, 1.609, 13.499], [7.38, 8.667, 10.951], [0.161, 3.307, 5.985], [8.515, 2.015, 5.812], [6.41, 4.092, 11.023], [6.874, 6.096, 15.833], [0.957, 3.958, 12.6], [2.554, 2.841, 9.818], [7.665, 10.256, 10.842], [4.938, 0.215, 9.75], [7.073, 1.446, 6.243], [10.377, 5.223, 7.737], [4.625, 1.343, 8.44], [3.629, 8.592, 6.096], [8.627, 5.128, 9.861], [6.535, 8.962, 6.092], [9.963, 1.967, 6.515], [4.356, 5.309, 8.356], [4.09, 4.482, 12.395], [9.2, 5.596, 5.417], [4.057, 1.16, 14.874], [3.462, 0.527, 10.386], [4.44, 8.009, 18.376], [2.372, 9.088, 13.526], [1.372, 5.433, 5.464], [4.016, 4.548, 5.345], [2.956, 5.472, 7.558], [5.168, 4.098, 7.632], [2.117, 0.875, 7.962], [8.262, 0.181, 12.27], [3.246, 7.139, 5.525], [9.157, 5.873, 8.59], [6.162, 8.145, 18.345], [4.756, 7.708, 23.482], [2.562, 6.736, 12.381], [1.258, 10.522, 23.438], [6.454, 10.273, 19.13], [4.692, 9.203, 19.844], [1.258, 3.902, 21.948], [4.758, 9.154, 21.96], [1.457, 4.059, 19.904], [6.51, 5.317, 21.466], [5.225, 5.226, 16.75], [8.21, 4.033, 19.866], [4.683, 7.607, 13.921], [4.757, 3.901, 21.95], [3.928, 6.818, 19.355], [9.182, 1.171, 17.057], [6.51, 10.567, 21.476], [1.257, 5.268, 23.422], [8.256, 10.521, 23.437], [8.26, 5.269, 23.423], [3.008, 5.316, 21.467], [9.053, 6.689, 19.296], [5.58, 1.67, 15.028], [3.113, 10.672, 19.336], [8.255, 2.464, 23.478], [0.857, 7.911, 16.976], [8.255, 7.708, 23.481], [1.29, 3.877, 15.934], [6.507, 6.564, 23.052], [10.709, 7.978, 18.844], [4.756, 2.462, 23.481], [1.258, 9.156, 21.963], [9.717, 1.142, 19.091], [6.382, 3.218, 19.21], [3.008, 2.787, 21.665], [10.008, 8.041, 21.671], [8.258, 9.155, 21.961], [10.006, 10.568, 21.481], [7.141, 6.883, 19.675], [6.507, 8.041, 21.67], [3.007, 10.568, 21.478], [10.007, 6.562, 23.053], [10.006, 1.32, 23.062], [3.007, 6.563, 23.052], [3.034, 1.179, 16.129], [10.091, 4.742, 19.221], [1.258, 2.464, 23.477], [8.654, 5.146, 15.705], [6.507, 1.316, 23.059], [10.199, 2.925, 18.42], [0.982, 7.927, 12.318], [6.211, 3.157, 17.262], [8.25, 3.302, 15.445], [4.396, 4.941, 14.987], [9.981, 8.941, 13.303], [7.9, 8.998, 19.925], [10.007, 2.789, 21.667], [4.762, 10.52, 23.434], [10.4, 6.349, 11.894], [4.759, 5.267, 23.423], [4.588, 3.996, 19.848], [1.274, 6.153, 18.819], [1.478, 9.082, 19.868], [1.523, 5.651, 16.671], [10.008, 5.316, 21.465], [6.506, 2.788, 21.666], [8.256, 3.903, 21.948], [3.008, 8.042, 21.67], [3.271, 4.933, 17.599], [7.252, 1.697, 16.066], [3.007, 1.318, 23.06], [9.938, 5.357, 17.203], [1.258, 7.708, 23.482], [4.572, 7.218, 16.852], [7.689, 1.449, 19.328], [4.905, 1.224, 19.228], [3.437, 9.246, 17.813], [8.848, 4.136, 12.178], [1.074, 1.955, 16.678], [1.46, 1.06, 18.691], [9.834, 9.739, 18.338], [6.213, 8.105, 12.253], [2.265, 9.112, 15.911], [9.834, 5.487, 14.197], [3.017, 5.17, 19.454], [8.6, 8.314, 16.251], [2.645, 2.931, 12.022], [7.313, 8.585, 13.7], [0.646, 10.408, 15.789], [9.521, 9.856, 16.453], [3.499, 6.065, 13.857], [6.4, 5.426, 18.546], [6.517, 8.33, 16.007], [6.684, 10.414, 17.115], [2.261, 6.697, 15.067]]}, "run_times": ["melt and quench of 2 cells with the learned potential PET-MAD, 64 runs (166 atoms): 2,174 to 5,168 s each on 4 vCPUs (AMD EPYC, Intel Xeon).", "r²SCAN relaxation, 128 runs (166 atoms): 127 to 1,199 s each on 16 vCPUs (AMD EPYC, Intel Xeon).", "HSE06 single point, 3 runs (166 atoms): 508 to 997 s each on 16 vCPUs (AMD EPYC, Intel Xeon)."]}